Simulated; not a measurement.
{"formula": "Mn2Ni9Bi", "space_group": "P4/mmm", "property": "relaxed structure and formation energy", "method": {"name": "r²SCAN", "program": "our DFT code", "known_error": "On magnetic metals in our tests, it missed measured formation enthalpies by 0.08 eV per atom and volumes by 2% on average. Its competing phases and elements may have used any of our builds. Put on one zero, their energies agreed within 0.13 meV per atom in nine of ten, but about one magnetic run in fifty ended in another state."}, "notes": ["A learned potential took the relaxation's first steps, and DFT finished it. No distortion of lower symmetry was looked for, except any that an order of spins or orbitals brings, so the crystal may be unstable against one.", "The values with spin–orbit coupling rest on a further run, with no atom moved and the spins started along c. All the others leave it out. In our tests on six compounds, our DFT code and VASP differed by 0.01 eV per atom on average in the coupling's effect on the formation energy.", "The hull is built from a list of measured and predicted phases of these elements, in the same method. Most of those were relaxed by a learned potential and then loosely by DFT, which in a few left the potential's cell as it was.", "In our tests the cohesive energies of 22 transition metals missed by 0.4 eV per atom on average, and a compound carries its elements' errors in proportion.", "Without spin–orbit coupling, which lowers free atoms of Tl, Pb, Bi and Po, the cohesive energy is too high.", "The states at the Fermi level are averaged over about 0.1 eV.", "A label such as Ni1 counts that element's sites, in the structure's order.", "Our list of phases has no other structure of this formula, so none was compared.", "r²SCAN can give a metal moments that are too large, or that the real one lacks, and can choose the wrong order."], "structure": {"cell": {"a": 3.649, "c": 10.837}, "sites": [["Mn", "2g", 0, 0, 0.3433], ["Ni", "1c", 0.5, 0.5, 0], ["Ni", "2e", 0, 0.5, 0.5], ["Ni", "2h", 0.5, 0.5, 0.3398], ["Ni", "4i", 0, 0.5, 0.1842], ["Bi", "1a", 0, 0, 0]], "relaxed_in": "r²SCAN", "before_relaxation": {"source": "a guess, made by putting other elements into a known structure and scaling its cell", "space_group": "P4/mmm", "cell": {"a": 3.665, "c": 10.928}, "sites": [["Mn", "2g", 0, 0, 0.342], ["Ni", "1c", 0.5, 0.5, 0], ["Ni", "2e", 0, 0.5, 0.5], ["Ni", "2h", 0.5, 0.5, 0.3385], ["Ni", "4i", 0, 0.5, 0.1789], ["Bi", "1a", 0, 0, 0]]}}, "values": {"formation_energy_eV_per_atom": -0.048, "energy_above_hull_meV_per_atom": 87, "cohesive_energy_eV_per_atom": 4.27, "band_gap_eV": 0.0, "states_at_fermi_level_per_eV_per_atom": 0.54, "unenhanced_sommerfeld_coefficient_mJ_per_K2_per_mol_of_atoms": 1.27, "density_g_per_cm3": 9.75, "volume_Å3_per_atom": 12.02, "magnetic_order": "ferromagnetic", "kind_of_order_is_decided_in_this_method": true, "net_moment_μB_per_formula_unit": 12.14, "formation_energy_with_spin_orbit_eV_per_atom": -0.033, "band_gap_with_spin_orbit_eV": 0.0, "states_at_fermi_level_with_spin_orbit_per_eV_per_atom": 0.52, "dimensions_of_bonding": 3, "is_polar": false, "nearest_neighbours_Å": {"Ni–Ni": 2.48, "Mn–Ni": 2.49, "Ni–Bi": 2.58}, "neighbours": {"Mn": "12 Ni (4 at 2.49, 4 at 2.51 and 4 at 2.58 Å) [cuboctahedron]", "Ni1": "4 Bi at 2.58 Å and 8 Ni at 2.70 Å [cuboctahedron]", "Ni2": "4 Mn at 2.49 Å and 8 Ni (4 at 2.52 and 4 at 2.58 Å) [cuboctahedron]", "Ni3": "8 Ni (4 at 2.48 and 4 at 2.52 Å) and 4 Mn at 2.58 Å [cuboctahedron]", "Ni4": "8 Ni (2 at 2.48, 4 at 2.58 and 2 at 2.70 Å), 2 Mn at 2.51 Å and 2 Bi at 2.70 Å [cuboctahedron]", "Bi": "12 Ni (4 at 2.58 and 8 at 2.70 Å) [cuboctahedron]"}, "shortest_distances_of_other_pairs_Å": {"Mn–Mn": 3.4, "Bi–Bi": 3.65, "Mn–Bi": 3.72}, "lowest_mixture_of_other_formulas": [{"formula": "MnNi3", "space_group": "Pm-3m", "share_of_atoms": 0.667, "formation_energy_eV_per_atom": -0.203, "structure_is_from": "the Materials Project"}, {"formula": "Ni", "share_of_atoms": 0.25}, {"formula": "Bi", "share_of_atoms": 0.083}], "energy_above_that_mixture_meV_per_atom": 87}, "notes_on_the_results": {"notes": ["The formation energy is relative to antiferromagnetic δ-Mn (lower in r²SCAN than its usual form), ferromagnetic fcc Ni and rhombohedral Bi."]}, "run_times": {"relaxation_and_ground_state": ["The learned potential PET-OMat, first guess at the structure, which DFT may not use (12 atoms): 10 s on 4 vCPUs (AMD EPYC).", "Our DFT code, r²SCAN single point, 6 runs (12 atoms, spin-polarised): from 9 s (100 k-points) to 45 s (324 k-points, light settings) on 4 vCPUs, summing to 2.6 min.", "Our DFT code, r²SCAN single point, 13 runs (spin-polarised): from 18 s (24 atoms, 162 k-points, light settings) to 2.0 min (24 atoms, 392 k-points) on 16 vCPUs, summing to 11 min.", "Our DFT code, r²SCAN relaxation, 3 runs (spin-polarised, 5 steps): from 16 s (12 atoms, 256 k-points) to 3.0 min (24 atoms, 392 k-points) on 16 vCPUs (Intel Xeon), summing to 3.7 min.", "Our DFT code, r²SCAN single point with band energies (12 atoms, 588 k-points, bands at 156 k-points, spin-polarised): 21 s on 16 vCPUs (AMD EPYC).", "Our DFT code, r²SCAN single point with density of states (12 atoms, 128 k-points, 1,024-point k-mesh for the density of states, spin-polarised): 12 s on 16 vCPUs (AMD EPYC).", "Our DFT code, r²SCAN+SOC single point with density of states (12 atoms, 128 k-points, 1,024-point k-mesh for the density of states): 62 s on 16 vCPUs (Intel Xeon).", "Together these used 4.6 vCPU-hours."]}}